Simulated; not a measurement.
{"formula": "Na2SiO3", "space_group": "Cmc2_1", "property": "band gap", "method": {"name": "HSE06, without phonons or spin–orbit coupling, but for the values that name the coupling", "program": "dft"}, "notes": ["Coordinates of k are in the reciprocal axes of the conventional cell."], "values": {"band_gap_eV": 5.75, "gap_type": "indirect", "valence_top_at": "zone-boundary point k = (0, 0, 0.5)", "conduction_bottom_at": "Γ", "least_direct_gap_eV": 6.06, "least_direct_gap_at": "Γ", "band_gap_with_spin_orbit_eV": 5.75}, "structure": {"cell": {"a": 10.514, "b": 6.064, "c": 4.795}, "sites": [["Na", "8b", 0.1654, 0.1616, 0], ["Si", "4a", 0, 0.3418, 0.4611], ["O", "4a", 0, 0.4138, 0.1223], ["O", "8b", 0.1299, 0.2116, 0.5179]], "relaxed_in": "r²SCAN", "starting_structure": "a measured one from the Crystallography Open Database"}, "ground_state": {"method": "r²SCAN", "program": "dft", "energy_above_hull_meV_per_atom": 0, "band_gap_eV": 4.64, "magnetic_order": "none"}, "notes_on_the_results": {"notes": ["Spin–orbit coupling doesn't change the gap in r²SCAN on this structure, and so is taken not to change HSE06's."], "on_the_method": {"known_error": "In our tests on crystals other than halides to which it gave 4 to 6 eV, HSE06 missed 14 measured band gaps by 0.4 eV on average, nearly always too narrow, and 28 edges of absorption by as much, either way."}}, "run_times": {"this_property": ["HSE06 single point with band energies (12 atoms, 36 k-points, bands at 5 k-points): 13 s on 16 vCPUs (AMD EPYC).", "r²SCAN+SOC single point with band energies (12 atoms, 72 k-points, with a search for the band edges over many further k-points): 13 s on 16 vCPUs (AMD EPYC).", "Together these used 6.9 vCPU-minutes.", "Of these, the runs added for a study of the band edges with spin–orbit coupling (methods run: r²SCAN+SOC) used 3.5 vCPU-minutes.", "A calculation may also rest on runs that weren't added for it."]}}